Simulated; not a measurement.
{"formula": "Ti4ZnC2Sb", "space_group": "P-6m2", "property": "relaxed structure and formation energy", "method": {"name": "r²SCAN", "program": "dft", "known_error": "On alloys and other crystals with few anions or none in our tests, it missed measured formation enthalpies by 0.05 eV per atom and volumes by 1.5% on average. Its competing phases and elements may have used any of our builds. Put on one zero, their energies agreed within 0.13 meV per atom in nine of ten, but about one magnetic run in fifty ended in another state."}, "notes": ["A learned potential took the relaxation's first steps, and DFT finished it. No distortion of lower symmetry was looked for, except any that an order of spins or orbitals brings, so the crystal may be unstable against one.", "The values with spin–orbit coupling rest on a further run, with no atom moved. All the others leave it out.", "The hull is built from a list of measured and predicted phases of these elements, in the same method. Most of those were relaxed by a learned potential and then loosely by DFT, which in a few left the potential's cell as it was.", "In our tests the cohesive energies of 22 transition metals missed by 0.4 eV per atom on average, and a compound carries its elements' errors in proportion.", "The states at the Fermi level are averaged over about 0.1 eV.", "A label such as Ti1 counts that element's sites, in the structure's order.", "Our list of phases has no other structure of this formula, so none was compared."], "values": {"formation_energy_eV_per_atom": -0.68, "energy_above_hull_meV_per_atom": 74, "cohesive_energy_eV_per_atom": 5.43, "band_gap_eV": 0.0, "states_at_fermi_level_per_eV_per_atom": 0.47, "unenhanced_sommerfeld_coefficient_mJ_per_K2_per_mol_of_atoms": 1.12, "density_g_per_cm3": 5.84, "volume_Å3_per_atom": 14.31, "magnetic_order": "none", "formation_energy_with_spin_orbit_eV_per_atom": -0.68, "band_gap_with_spin_orbit_eV": 0.0, "states_at_fermi_level_with_spin_orbit_per_eV_per_atom": 0.47, "dimensions_of_bonding": 3, "is_polar": false, "nearest_neighbours_Å": {"Ti–C": 2.13, "Ti–Zn": 2.86, "Ti–Sb": 2.89}, "neighbours": {"Ti1": "3 C at 2.13 Å, 9 Ti (3 at 2.88 and 6 at 3.14 Å) and 3 Sb at 2.89 Å", "Ti2": "3 C at 2.13 Å, 3 Zn at 2.86 Å and 9 Ti (3 at 2.88 and 6 at 3.14 Å)", "Zn": "6 Ti at 2.86 Å and 6 Zn at 3.14 Å [anticuboctahedron]", "C": "6 Ti at 2.13 Å [CTi₆ octahedron, angles 85 to 95°]", "Sb": "6 Ti at 2.89 Å and 6 Sb at 3.14 Å [anticuboctahedron]"}, "lowest_mixture_of_other_formulas": [{"formula": "Ti6C5", "space_group": "C2/m", "share_of_atoms": 0.55, "formation_energy_eV_per_atom": -0.984, "structure_is_from": "Alexandria"}, {"formula": "Ti5ZnSb3", "space_group": "P6_3/mcm", "share_of_atoms": 0.299, "formation_energy_eV_per_atom": -0.578, "structure_is_by_analogy": true}, {"formula": "TiZnSb", "space_group": "P4/nmm", "share_of_atoms": 0.076, "formation_energy_eV_per_atom": -0.408, "structure_is_by_analogy": true}, {"formula": "Ti5Zn39", "space_group": "C2/m", "share_of_atoms": 0.075, "formation_energy_eV_per_atom": -0.119, "structure_is_by_analogy": true}], "energy_above_that_mixture_meV_per_atom": 74}, "structure": {"cell": {"a": 3.139, "c": 13.407}, "sites": [["Ti", "2g", 0, 0, 0.3318], ["Ti", "2h", "1/3", "2/3", 0.1646], ["Zn", "1a", 0, 0, 0], ["C", "2i", "2/3", "1/3", 0.2478], ["Sb", "1d", "1/3", "2/3", 0.5]], "relaxed_in": "r²SCAN", "before_relaxation": {"source": "a calculated one from the Open Quantum Materials Database", "space_group": "P-6m2", "cell": {"a": 3.148, "c": 13.472}, "sites": [["Ti", "2g", 0, 0, 0.3321], ["Ti", "2h", "1/3", "2/3", 0.1653], ["Zn", "1a", 0, 0, 0], ["C", "2i", "2/3", "1/3", 0.2481], ["Sb", "1d", "1/3", "2/3", 0.5]]}}, "notes_on_the_results": {"notes": ["Through its 3 C, each Ti shares edges with 3 Ti, and corners with 9 Ti (Ti–C–Ti 95 to 180°). That count leaves out Zn and Sb.", "The formation energy is relative to ω-Ti (lower in r²SCAN than its usual form), hcp Zn, graphite and rhombohedral Sb.", "No lower state came from starting with parallel or opposed spins."]}, "run_times": {"relaxation_and_ground_state": ["The learned potential PET-MAD, first guess at the structure, which DFT may not use (8 atoms): 13 s on 4 vCPUs (AMD EPYC).", "r²SCAN single point, 10 runs (8 atoms): from 7 s (363 k-points, light settings) to 21 s (1,024 k-points) on 4 vCPUs (AMD EPYC), summing to 2.2 min.", "r²SCAN single point, 2 runs (16 atoms, 288 k-points, spin-polarised, light settings): 17 to 18 s each on 16 vCPUs (AMD EPYC).", "r²SCAN relaxation (8 atoms, 432 k-points, 5 steps): 14 s on 4 vCPUs (AMD EPYC).", "r²SCAN relaxation (8 atoms, 1,024 k-points, 5 steps): 12 s on 16 vCPUs (AMD EPYC).", "r²SCAN single point with band energies (8 atoms, 441 k-points, bands at 164 k-points): 25 s on 4 vCPUs (AMD EPYC).", "r²SCAN single point with density of states (8 atoms, 243 k-points, 1,944-point k-mesh for the density of states): 20 s on 4 vCPUs (AMD EPYC).", "r²SCAN+SOC single point with density of states (8 atoms, 243 k-points, 1,944-point k-mesh for the density of states): 19 s on 16 vCPUs (AMD EPYC).", "Together these used 31 vCPU-minutes."]}}